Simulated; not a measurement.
{"formula": "Sc4Cu2AuAl", "space_group": "R-3m", "property": "electric field gradients and quadrupole couplings", "method": {"name": "r²SCAN", "program": "dft", "known_error": "These runs use's own PAW data, which differ from the ground state's."}, "notes": ["The gradients are for atoms at rest. Vzz is the tensor's principal value of largest size. A coupling is the size of eQVzz/h, for the isotope's tabulated quadrupole moment Q (Stone, IAEA, INDC(NDS)-0833, 2021). A site's number counts its element's sites in the structure's order.", "Spin–orbit coupling is left out, which can move the gradients at and beside Au. In our tests it moved some heavy elements' by next to nothing, and Bi's in Bi₂Se₃ by over half."], "caution": "Some of these results are doubtful; see the notes after them.", "structure": {"cell": {"a": 4.677, "c": 23.181}, "sites": [["Sc", "6c", 0, 0, 0.1224], ["Sc", "6c", 0, 0, 0.374], ["Cu", "6c", 0, 0, 0.2398], ["Au", "3a", 0, 0, 0], ["Al", "3b", 0, 0, 0.5]], "relaxed_in": "r²SCAN", "starting_structure": "a calculated one from the Alexandria database"}, "values": {"sites": {"Sc1": {"Vzz_1e21_V_per_m2": -0.27, "asymmetry": 0.0, "isotope": "45Sc", "quadrupole_coupling_size_MHz": 1.41, "highest_NQR_line_MHz": 0.302}, "Sc2": {"Vzz_1e21_V_per_m2": 0.29, "asymmetry": 0.0, "isotope": "45Sc", "quadrupole_coupling_size_MHz": 1.52, "highest_NQR_line_MHz": 0.325}, "Cu": {"Vzz_1e21_V_per_m2": 1.19, "asymmetry": 0.0, "isotope": "63Cu", "quadrupole_coupling_size_MHz": 6.33, "highest_NQR_line_MHz": 3.17}, "Au": {"Vzz_1e21_V_per_m2": 2.01, "asymmetry": 0.0, "Vzz_axis": "along c (towards a neighbouring Sc)", "isotope": "197Au", "quadrupole_coupling_size_MHz": 26.6, "highest_NQR_line_MHz": 13.3}, "Al": {"Vzz_1e21_V_per_m2": -0.69, "asymmetry": 0.0, "isotope": "27Al", "quadrupole_coupling_size_MHz": 2.46, "highest_NQR_line_MHz": 0.738}}}, "ground_state": {"method": "r²SCAN", "program": "dft", "energy_above_hull_meV_per_atom": 43, "magnetic_order": "none"}, "notes_on_the_results": {"notes": ["By Löwdin's projections in the DFT code, Au's d orbitals hold 9.55 electrons, and dxy + dx²−y² − (dxz + dyz)/2 − dz² is 0.00, with z along the axis of Vzz. These counts move charge from anions to cations, so they compare only between sites with like neighbours, and to about 0.03 electron. A positive imbalance makes Vzz more positive, but uneven p orbitals, which aren't counted, often outweigh it.", "The gradient at Au is less sure than the known error says. Those of linear gold(I) were 11 to 38% too small, and those of square-planar gold(III) up to 1.9 mm/s off, most of all where the measured one is near zero.", "At Sc1, Sc2, Cu and Al, a coarser mesh of k-points may change the gradient by up to a quarter, or by 0.04 × 10²¹ V/m² where it is small."]}, "run_times": {"this_property": ["r²SCAN single point with electric field gradients (8 atoms, 2,916 k-points): 93 s on 4 vCPUs (Intel Xeon).", "r²SCAN single point with electric field gradients on a coarser k-mesh as a check (8 atoms, 1,372 k-points): 35 s on 4 vCPUs (Intel Xeon).", "r²SCAN single point (8 atoms, 784 k-points): 27 s on 4 vCPUs (AMD EPYC).", "Together these used 10 vCPU-minutes."]}}